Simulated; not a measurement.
{"formula": "La3NiN", "space_group": "Pnma", "property": "electric field gradients and quadrupole couplings", "method": {"name": "r²SCAN", "program": "our DFT code", "known_error": "In our tests on 74 crystals, 83 quadrupole couplings of various elements lay typically 10% from the measured ones, and within 25% four times in five, though small ones can be far off."}, "notes": ["The gradients are for atoms at rest. Vzz is the tensor's principal value of largest size. A coupling is the size of eQVzz/h, for the isotope's tabulated quadrupole moment Q (Stone, IAEA, INDC(NDS)-0833, 2021). A site's number counts its element's sites in the structure's order.", "The gradient at Ni is less sure than the known error says. In our repeats of gradients over 0.3 × 10²¹ V/m² that passed our other checks, our DFT code's and VASP's sizes differed by over a quarter at 17 of 48 sites of Ni and 12 of 44 of Ir, against 4% of all others."], "caution": "Some of these results are doubtful; see the notes after them.", "structure": {"cell": {"a": 7.031, "b": 9.979, "c": 6.753}, "sites": [["La", "4c", 0.0505, 0.25, 0.1065], ["La", "8d", 0.1859, 0.0579, 0.6871], ["Ni", "4c", 0.4242, 0.25, 0.9717], ["N", "4a", 0, 0, 0]], "relaxed_in": "r²SCAN", "starting_structure": "a guess, made by putting other elements into another crystal's structure, and relaxing or resizing it with learned potentials"}, "values": {"sites": {"La1": {"Vzz_1e21_V_per_m2": -24.2, "asymmetry": 0.48, "isotope": "139La", "quadrupole_coupling_size_MHz": 120, "highest_NQR_line_MHz": 25.2}, "La2": {"Vzz_1e21_V_per_m2": -25.1, "asymmetry": 0.26, "isotope": "139La", "quadrupole_coupling_size_MHz": 125, "highest_NQR_line_MHz": 26.6}, "Ni": {"Vzz_1e21_V_per_m2": 6.23, "asymmetry": 0.09, "isotope": "61Ni", "quadrupole_coupling_size_MHz": 24.4, "highest_NQR_line_MHz": 12.2}, "N": {"Vzz_1e21_V_per_m2": 0.55, "asymmetry": 0.66, "Vzz_axis": "towards a neighbouring La", "isotope": "14N", "quadrupole_coupling_size_MHz": 0.273, "highest_NQR_line_MHz": 0.25}}}, "ground_state": {"method": "r²SCAN", "program": "our DFT code", "energy_above_hull_meV_per_atom": 1, "magnetic_order": "none"}, "notes_on_the_results": {"notes": ["By Löwdin's projections, N's p orbital along the axis of Vzz holds 1.36 electrons, and the two across it 1.38 each on average. These counts move charge from anions to cations, so they compare only between sites with like neighbours, and to about 0.03 electron. In our tests an imbalance of under 0.2 electron followed the gradient poorly.", "At La1, La2 and Ni, a coarser mesh of k-points may change the gradient by up to a quarter, or by 0.04 × 10²¹ V/m² where it is small."]}, "run_times": {"this_property": ["Our DFT code, r²SCAN single point with electric field gradients, 2 runs (20 atoms): 26 s (200 k-points) and 35 s (420 k-points) on 16 vCPUs.", "Our DFT code, r²SCAN single point (20 atoms, 200 k-points): 36 s on 16 vCPUs (AMD EPYC).", "Together these used 26 vCPU-minutes."]}}